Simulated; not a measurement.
{"formula": "Y2ScAlO6", "space_group": "P2_1/c", "property": "electric field gradients and quadrupole couplings", "method": {"name": "r²SCAN", "program": "dft", "known_error": "In our tests on 74 crystals, 83 quadrupole couplings of various elements lay typically 10% from the measured ones, and within 25% four times in five, though small ones can be far off."}, "notes": ["The gradients are for atoms at rest. Vzz is the tensor's principal value of largest size. A coupling is the size of eQVzz/h, for the isotope's tabulated quadrupole moment Q (Stone, IAEA, INDC(NDS)-0833, 2021). A site's number counts its element's sites in the structure's order.", "The remaining notes are on the crystal's structure and ground state.", "The gap in r²SCAN is typically 20 to 30% too narrow, by our tests."], "caution": "Some of these results are doubtful; see the notes after them.", "structure": {"cell": {"a": 5.293, "b": 5.548, "c": 9.266, "beta": 124.55}, "sites": [["Y", "4e", 0.2666, 0.062, 0.7498], ["Sc", "2a", 0, 0, 0], ["Al", "2d", 0.5, 0, 0.5], ["O", "4e", 0.1537, 0.039, 0.2617], ["O", "4e", 0.2624, 0.6884, 0.0544], ["O", "4e", 0.3736, 0.2083, 0.0584]], "relaxed_in": "r²SCAN", "starting_structure": "a calculated one from the Alexandria database"}, "values": {"sites": {"Y": {"Vzz_1e21_V_per_m2": -7.9, "asymmetry": 0.37}, "Sc": {"Vzz_1e21_V_per_m2": -0.8, "asymmetry": 0.81, "isotope": "45Sc", "quadrupole_coupling_size_MHz": 4.23, "highest_NQR_line_MHz": 0.843}, "Al": {"Vzz_1e21_V_per_m2": 0.5, "asymmetry": 0.97, "Vzz_axis": "at 88° to its shortest bond (to O)", "isotope": "27Al", "quadrupole_coupling_size_MHz": 1.78, "highest_NQR_line_MHz": 0.472}, "O1": {"Vzz_1e21_V_per_m2": 1.59, "asymmetry": 0.93, "isotope": "17O", "quadrupole_coupling_size_MHz": 0.982, "highest_NQR_line_MHz": 0.263}, "O2": {"Vzz_1e21_V_per_m2": -2.13, "asymmetry": 0.24, "isotope": "17O", "quadrupole_coupling_size_MHz": 1.32, "highest_NQR_line_MHz": 0.391}, "O3": {"Vzz_1e21_V_per_m2": -2.51, "asymmetry": 0.03, "isotope": "17O", "quadrupole_coupling_size_MHz": 1.55, "highest_NQR_line_MHz": 0.465}}}, "ground_state": {"method": "r²SCAN", "program": "dft", "energy_above_hull_meV_per_atom": 31, "magnetic_order": "none"}, "notes_on_the_results": {"notes": ["By Löwdin's projections, Al's p orbital along the axis of Vzz holds 0.45 electrons, and the two across it 0.46 each on average. These counts move charge from anions to cations, so they compare only between sites with like neighbours, and to about 0.03 electron. In our tests an imbalance of under 0.2 electron followed the gradient poorly.", "Where the asymmetry is near 1, Vzz's sign and axis say little."]}, "run_times": {"this_property": ["r²SCAN single point with electric field gradients (20 atoms, 200 k-points): 7 s on 16 vCPUs (AMD EPYC).", "r²SCAN single point (20 atoms, 200 k-points): 11 s on 16 vCPUs (AMD EPYC).", "Together these used 4.8 vCPU-minutes."]}}